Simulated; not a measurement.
{"formula": "LuAg6O8Cl", "space_group": "Fm-3m", "property": "band gap", "method": {"name": "HSE06, without phonons or spin–orbit coupling", "program": "dft", "known_error": "In our tests HSE06 closed several narrow gaps, of up to 0.3 eV, and an optical one of 0.75 eV. A zero can also be false where the real crystal has a lower symmetry."}, "notes": ["The calculation keeps the crystal's symmetry, so it could miss a gap that needs orbitals or charges to order, or atoms to pair."], "caution": "The crystal's structure or ground state is in some doubt; see the notes after the results.", "values": {"band_gap_eV": 0.0}, "structure": {"cell": {"a": 9.86}, "sites": [["Ag", "24d", 0, 0.25, 0.25], ["Lu", "4a", 0, 0, 0], ["Cl", "4b", 0.5, 0.5, 0.5], ["O", "32f", 0.1373, 0.1373, 0.1373]], "relaxed_in": "r²SCAN", "starting_structure": "a guess, made by putting other elements into another crystal's structure, and relaxing or resizing it with learned potentials"}, "ground_state": {"method": "r²SCAN", "program": "dft", "energy_above_hull_meV_per_atom": 0, "band_gap_eV": 0.0, "magnetic_order": "none"}, "notes_on_the_results": {"notes": ["The remaining notes are on the crystal's structure and ground state.", "By the formula's charges, there are holes on its Ag or its anions, which r²SCAN may spread too far. So the real crystal may have moments or a gap, as most other salts with such holes do in our calculations."]}, "run_times": {"this_property": ["HSE06 single point with band energies (16 atoms, 4×4×4 k-mesh, bands at 3 k-points): 61 s on 16 vCPUs (Intel Xeon).", "HSE06 single point (16 atoms, 4×4×4 k-mesh): 30 s on 16 vCPUs (Intel Xeon).", "Together these used 24 vCPU-minutes."]}}